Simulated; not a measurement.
{"formula": "Ag2ZnFeF7", "space_group": "Imma", "property": "surface energy and band edges", "of": {"face": "(1 1 0)", "terminations": ["F, with F at 0.43 Å and F at 0.93 Å beneath it as cut", "F, with F at 0.50 Å and F at 0.59 Å beneath it as cut"]}, "method": {"name": "r²SCAN+U (U = 2.5 eV on Fe) on a slab", "program": "dft"}, "notes": ["The cut breaks 8.3 Ag–F (2.46 to 2.62 Å), 4.1 Zn–F (2.04 Å) and 2.1 Fe–F (1.96 Å) bonds per nm², besides 2.1 Ag–F (2.90 Å) contacts, for the two new faces together.", "The slab's two sides differ, so its energy and stress are their means, and any pair of numbers is in the order of the terminations.", "With a U, the d or f electrons at a face may have several states, and no other was sought.", "The slab is bare and stoichiometric. A learned potential (PET-OMat) chose its cut.", "The remaining notes are on the crystal's structure and ground state.", "In our tests on five chlorides and bromides, the gap in r²SCAN with a U was up to 1.5 eV too narrow. We have tested no fluoride, whose gap may be several eV too narrow.", "r²SCAN+U can choose the wrong magnetic order, or give one to a crystal that really has none."], "caution": "Some of these results are doubtful; see the notes after them.", "values": {"mean_surface_energy_J_per_m2": null, "ionisation_energy_eV": null, "electron_affinity_eV": null}, "structure": {"cell": {"a": 7.467, "b": 10.398, "c": 7.572}, "sites": [["Ag", "4a", 0, 0, 0], ["Ag", "4c", 0.25, 0.25, 0.25], ["Zn", "4b", 0, 0, 0.5], ["Fe", "4d", 0.25, 0.25, 0.75], ["F", "4e", 0, 0.25, 0.8297], ["F", "8h", 0, 0.0965, 0.2723], ["F", "16j", 0.2012, 0.1205, 0.5759]], "relaxed_in": "r²SCAN+U (U = 2.5 eV on Fe)", "starting_structure": "a guess, made by putting other elements into another crystal's structure, and relaxing or resizing it with learned potentials", "slab": {"atoms": 66, "thickness_A": 18.2, "surface_cell": {"a": 7.44, "b": 7.44, "gamma": 61.2}}}, "ground_state": {"method": "r²SCAN+U", "program": "dft", "energy_above_hull_meV_per_atom": 9, "magnetic_order": "antiferromagnetic"}, "notes_on_the_results": {"notes": ["As cut, the slab has an electric field inside, from a polar cut or from charge that passes between its sides, and it wasn't relaxed. Another termination of this face needn't have one. Such a field tilts a slab's levels, and makes its energy depend on its thickness. So its figures are unreliable, and none is given as a value."], "on_the_method": {"known_error": "None applies, since it gives no value."}}, "run_times": {"this_property": ["The learned potential PET-OMat, first guess at the structure, which DFT may not use (22 atoms): 10 s on 4 vCPUs (AMD EPYC).", "The learned potential PET-OMat, screening and relaxations of candidate slabs, 5 runs: from 1.9 min (at most 96 atoms, 1 face) to 6.5 min (at most 96 atoms, 11 faces) on 16 vCPUs, summing to 18 min.", "r²SCAN+U relaxation in a fixed cell, 6 runs (spin-polarised, cell with vacuum): from 1.7 min (44 atoms, 9 k-points, 7 steps) to 15 min (132 atoms, 6 k-points, 7 steps) on 16 vCPUs, summing to 32 min.", "r²SCAN+U single point, 26 runs (spin-polarised): from 6 s (22 atoms, 45 k-points) to 19 min (66 atoms, 64 k-points, cell with vacuum) on 16 vCPUs, summing to 1.8 h.", "r²SCAN+U single point, 2 runs (22 atoms, 36 k-points, spin-polarised): 55 to 59 s each on 4 vCPUs (Intel Xeon).", "r²SCAN+U single point (132 atoms, 40 k-points, spin-polarised, cell with vacuum): 36 min on 32 vCPUs (Intel Xeon).", "r²SCAN+U single point with band energies, 3 runs (spin-polarised, cell with vacuum): from 3.1 min (66 atoms, 9 k-points, bands at 13 k-points) to 15 min (132 atoms, 6 k-points, bands at 17 k-points) on 16 vCPUs (Intel Xeon), summing to 24 min.", "r²SCAN+U single point with band energies (22 atoms, 3×3×3 k-mesh, bands at 1 k-point, spin-polarised): 35 s on 4 vCPUs (Intel Xeon).", "HSE06 single point with band energies (22 atoms, 3×3×3 k-mesh, bands at 4 k-points, spin-polarised): 32 s on 16 vCPUs (AMD EPYC).", "HSE06 single point, 3 runs (spin-polarised, cell with vacuum): from 72 s to 2.4 min (both of those: 44 atoms, 4 k-points) on 16 vCPUs, summing to 5.9 min.", "Together these used 70 vCPU-hours.", "These runs were for 7 cuts of its faces together."]}}